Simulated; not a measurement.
{"molecule": "CuCp2", "what": "How bis(cyclopentadienyl)copper ionises, takes up an electron and breaks into ions, in the gas", "formula": "C10H10Cu", "ligands": {"Cp": "cyclopentadienyl"}, "about": "Each species is calculated as one molecule in vacuum, in its lowest form found. Molecules are chosen to fill series, and some have never been made.", "series": ["The ions of MCp2, in the gas", "The ions of CuX2, in the gas", "The ions of CuCp₂₋ₙ(OH)ₙ, in the gas", "Ions by the loss of Cp from MCp2, in the gas", "Ions by the loss of X from CuX2, in the gas"], "method": {"program": "PySCF 2.15.1, with density fitting. Our own code converges most of its orbitals, by direct minimisation, moves the atoms, and does some of its sums in a faster order.", "structures": "Relaxed in ωB97X-D3(BJ) and def2-TZVP (def2-SVP on C and H past 12 atoms), with core potentials beyond Kr, and with diffuse s and p functions for an anion. Differences of its forces gave the harmonic vibrations. Hirshfeld's charges and spins rest on spherical, spin-restricted Hartree–Fock atoms in their ground configurations, with fractional fillings.", "search": "A neutral's shapes, conformers and spins were searched with the learned potential OrbMol-v2, and then with DFT. Each ion was relaxed in its likely spins, first in def2-SVP, from the neutral's structure, from forms that the potential proposed and, with up to 8 atoms, from stretched and bent ones. It's the lowest form that any start reached, even if its bonds changed. Other isomers weren't searched for, and may lie lower.", "energies": "Differences of single points on those structures, with all electrons and scalar relativity (X2C), in x2c-TZVPPall with diffuse s, p and d functions (on H, x2c-TZVPall with a diffuse s). Each electronic state is the lowest found in ωB97X-D3(BJ), and the other methods start from it. Open shells are unrestricted, and so is a singlet where that was found to lower it. The main method is ωB97M-V, whose VV10 term is added after convergence, and B2GP-PLYP is a double hybrid. Each species has the spin that is lowest in ωB97M-V, unless all three other functionals put another lower. PBE0, and r²SCAN more so, tend to spread a hole or an extra electron too widely, which makes such ions too stable. An anion counts only if it holds its electron, in ωB97M-V and at its own structure, since the energy of one that doesn't depends on the basis.", "shared_terms": "Every method's value includes the same spin–orbit shift, from two-component X2C with Boettger's screening, in a split-valence basis, with 30% exact and 70% non-collinear Slater exchange, whose spin part is scaled where a transition metal's spin would otherwise change. In tests that scaling itself lowered a state by up to 0.14 eV (2% of an ionisation energy), and which states had it isn't recorded. The shift can also miss much of a degenerate level's lowering, which matters most in small radicals of heavy metals. Adiabatic values and thresholds are for 0 K, with the same unscaled zero-point energies. Vertical ones have none. An affinity is positive where the anion lies below the neutral.", "neutrals_whose_search_was_refined_in_PBE0-D3(BJ)_in_dft": ["CuCp2", "CuCp", "Cp"]}, "checks_against_measurements": ["On 24 measured vertical ionisation energies of transition metals' compounds (d⁰ and d¹⁰ halides and oxides, metallocenes and two carbonyls), ωB97M-V is off by a mean of 0.22 eV (2.3%), which passes the limit of 5% that was set beforehand, as do its trends. It had no case like this one, so this counts as unchecked.", "On 23 measured adiabatic ionisation energies of transition metals' compounds (small oxides, carbonyls, Cp compounds and three monofluorides), ωB97M-V is off by a mean of 0.22 eV (2.9%), which passes the limit of 5% that was set beforehand, as do its trends. It had no case like this one, so this counts as unchecked.", "On 36 measured adiabatic electron affinities of transition metals' compounds (mostly oxides and carbonyls, with only two halides), ωB97M-V is off by a mean of 0.20 eV (9.8%), which passes the limit of 12% that was set beforehand, as do its trends. It had no case like this one, so this counts as unchecked.", "On 14 measured vertical detachment energies (two thirds of them of metal halides' closed-shell anions), ωB97M-V is off by a mean of 0.13 eV (2.7%), but that is too few to judge. It gave no value for 1 more. Its mean signed error is -2.0%, and its largest is 0.22 eV. Its differences between related molecules are 17% off, and 5 of the 5 that are clearly not zero have the right sign. The other methods' mean errors are PBE0-D3(BJ) 11.1% on 14, r²SCAN-D4 15.0% on 14, B2GP-PLYP-D3(BJ) 5.4% on 14, CCSD(T) 1.2% on 14.", "On 16 measured thresholds of dissociative ionisation (of halomethanes, three hydrides and three carbonyls), ωB97M-V is off by a mean of 0.25 eV (2.1%), which passes the limit of 3% that was set beforehand, as do its trends. It had no case like this one, so this counts as unchecked.", "Vertical affinities and the other thresholds have no check of their own."], "check_of_the_search": "120 of these molecules, of up to 25 atoms, were drawn at random and calculated again from other starts, with twice the search. Of 63 main-group ones, 59 kept their ionisation energies and adiabatic affinity within 0.05 eV (about 0.5% of an ionisation energy), and in 1 a value changed by over 0.2 eV or only one search found the ion. Of 57 with a transition metal, 54 kept their ionisation energies and adiabatic affinity within 0.05 eV (about 0.5% of an ionisation energy), and in none a value changed by over 0.2 eV or only one search found the ion.", "check_in_a_second_code": "Psi4 1.11 repeated ωB97M-V's single points for 56 small molecules drawn at random, from its own first guess and with no search for the electronic state. Of 99 adiabatic ionisation energies and affinities, 88 agree within 0.02 eV (about 0.2% of an ionisation energy, or 1% of an affinity), and 9 differ by over 0.1 eV. In 8 of those Psi4's total energies are the higher, as they would be if it stopped in a higher state. The median difference is 0.3 meV. ", "doubts": ["Some of these results are doubtful; see the notes after them."], "ionisation": {"vertical_ionisation_energy": {"eV": {"ωB97M-V": 7.17, "PBE0-D3(BJ)": 6.95, "r²SCAN-D4": 6.74, "B2GP-PLYP-D3(BJ)": 6.41}, "agreement": "They agree on its sign, and span 0.76 eV (11% of ωB97M-V's).", "of_which_eV": {"spin–orbit": 0.0}}, "adiabatic_ionisation_energy": {"the_ion_is": "rearranged", "eV": {"ωB97M-V": 6.13, "PBE0-D3(BJ)": 6.25, "r²SCAN-D4": 6.63, "B2GP-PLYP-D3(BJ)": 5.57}, "agreement": "They agree on its sign, and span 1.06 eV (17% of ωB97M-V's).", "of_which_eV": {"zero-point": 0.12, "spin–orbit": 0.0}}, "the_ion's_relaxation_from_the_neutral's_structure_in_ωB97M-V_eV": -1.16, "the_orbital_that_is_emptied_in_ωB97M-V": {"percent_on": {"C 2p": 79, "Cu 3d": 20}, "rms_radius_Å": 2.2, "note": "One of the two states is a broken-symmetry singlet, which can make this orbital too local.", "without_that_electron_it_is_a": "singlet"}, "notes": ["CuCp2⁺ has 2 stretched or broken Cu–C bonds (3.12 Å) and 1 new C–C contact at a bonding distance (1.56 Å).", "A spectrum is unlikely to show the adiabatic value, since that form is so unlike the neutral, and a barrier may lie between them.", "In the search's def2-SVP, the lowest form with the neutral's bonds is a triplet 1.1 eV higher, which may not be a minimum."]}, "attachment": {"vertical_electron_affinity": {"eV": {"ωB97M-V": 1.55, "PBE0-D3(BJ)": 1.38, "r²SCAN-D4": 1.28, "B2GP-PLYP-D3(BJ)": 2.15}, "agreement": "They agree on its sign, and span 0.87 eV (56% of ωB97M-V's).", "of_which_eV": {"spin–orbit": 0.0}}, "adiabatic_electron_affinity": {"the_ion_is": "rearranged", "eV": {"ωB97M-V": 2.18, "PBE0-D3(BJ)": 2.08, "r²SCAN-D4": 1.95, "B2GP-PLYP-D3(BJ)": 2.86}, "agreement": "They agree on its sign, and span 0.91 eV (42% of ωB97M-V's).", "of_which_eV": {"zero-point": 0.08, "spin–orbit": 0.0}}, "anion's_vertical_detachment_energy": {"the_ion_is": "rearranged", "eV": {"ωB97M-V": 2.55, "PBE0-D3(BJ)": 2.26, "r²SCAN-D4": 2.09, "B2GP-PLYP-D3(BJ)": 3.12}, "agreement": "They agree on its sign, and span 1.03 eV (40% of ωB97M-V's).", "of_which_eV": {"spin–orbit": 0.0}}, "the_ion's_relaxation_from_the_neutral's_structure_in_ωB97M-V_eV": -0.55, "the_extra_electron's_orbital_in_the_relaxed_anion_in_ωB97M-V": {"percent_on": {"C 2p": 71, "Cu 3d": 28}, "rms_radius_Å": 2.5, "without_that_electron_it_is_a": "doublet"}, "notes": ["CuCp2⁻ has 2 stretched or broken Cu–C bonds (3.03, 3.04 Å).", "A spectrum is unlikely to show the adiabatic value, since that form is so unlike the neutral, and a barrier may lie between them."]}, "breaking": {"a_threshold_is": "The least energy that an electron has to bring, for two parts at rest in their lowest forms. An ion can appear later than that, since no barrier or rate of breaking is calculated, and attachment happens only at the molecule's resonances, which aren't calculated either. A negative threshold means that the step gives out energy. To break a bond into neutrals or an ion pair, an electron usually has to excite the molecule first, which can take several eV more than the energy given. Only the breaks that are listed were calculated, and another, such as one within a ligand or the loss of H2 or HX, may need less.", "breaks": [{"parts": [{"species": "CuCp", "name": "(cyclopentadienyl)copper", "spins": {"CuCp": "singlet", "CuCp⁺": "doublet", "CuCp⁻": "doublet"}, "in_ωB97M-V_eV": {"adiabatic ionisation energy": 7.52, "adiabatic electron affinity": 0.72}}, {"species": "Cp", "name": "cyclopentadienyl radical", "spins": {"Cp": "doublet", "Cp⁺": "triplet", "Cp⁻": "singlet"}, "in_ωB97M-V_eV": {"adiabatic ionisation energy": 8.32, "adiabatic electron affinity": 1.78}}], "thresholds": [{"bond dissociation energy at 0 K": "CuCp2 → CuCp + Cp", "eV": {"ωB97M-V": 1.88, "PBE0-D3(BJ)": 2.09, "r²SCAN-D4": 2.45, "B2GP-PLYP-D3(BJ)": 1.45}, "agreement": "They agree on its sign, and span 1.00 eV (53% of ωB97M-V's).", "of_which_eV": {"zero-point": -0.14, "spin–orbit": 0.0}}, {"dissociative ionisation": "e⁻ + CuCp2 → CuCp⁺ + Cp + 2 e⁻", "eV": {"ωB97M-V": 9.39, "PBE0-D3(BJ)": 9.52, "r²SCAN-D4": 9.79, "B2GP-PLYP-D3(BJ)": 9.05}, "agreement": "They agree on its sign, and span 0.74 eV (8% of ωB97M-V's).", "of_which_eV": {"zero-point": -0.21, "spin–orbit": 0.0}, "dissociation_energy_of_CuCp2⁺_into_these_in_ωB97M-V_eV": 3.27}, {"dissociative ionisation": "e⁻ + CuCp2 → CuCp + Cp⁺ + 2 e⁻", "eV": {"ωB97M-V": 10.2, "PBE0-D3(BJ)": 10.33, "r²SCAN-D4": 10.65, "B2GP-PLYP-D3(BJ)": 9.64}, "agreement": "They agree on its sign, and span 1.01 eV (10% of ωB97M-V's).", "of_which_eV": {"zero-point": -0.06, "spin–orbit": 0.0}, "dissociation_energy_of_CuCp2⁺_into_these_in_ωB97M-V_eV": 4.07}, {"dissociative attachment": "e⁻ + CuCp2 → CuCp⁻ + Cp", "eV": {"ωB97M-V": 1.16, "PBE0-D3(BJ)": 1.21, "r²SCAN-D4": 1.39, "B2GP-PLYP-D3(BJ)": 0.66}, "agreement": "They agree on its sign, and span 0.73 eV (63% of ωB97M-V's).", "of_which_eV": {"zero-point": -0.19, "spin–orbit": 0.0}, "dissociation_energy_of_CuCp2⁻_into_these_in_ωB97M-V_eV": 3.33}, {"dissociative attachment": "e⁻ + CuCp2 → CuCp + Cp⁻", "eV": {"ωB97M-V": 0.1, "PBE0-D3(BJ)": 0.36, "r²SCAN-D4": 0.76, "B2GP-PLYP-D3(BJ)": -0.38}, "agreement": "They disagree on its sign, and span 1.14 eV (1140% of ωB97M-V's).", "of_which_eV": {"zero-point": -0.14, "spin–orbit": 0.0}, "dissociation_energy_of_CuCp2⁻_into_these_in_ωB97M-V_eV": 2.27}, {"ion pair": "e⁻ + CuCp2 → CuCp⁺ + Cp⁻ + e⁻", "eV": {"ωB97M-V": 7.61, "PBE0-D3(BJ)": 7.79, "r²SCAN-D4": 8.1, "B2GP-PLYP-D3(BJ)": 7.21}, "agreement": "They agree on its sign, and span 0.89 eV (12% of ωB97M-V's).", "of_which_eV": {"zero-point": -0.2, "spin–orbit": 0.0}}]}], "notes": ["In ωB97M-V the lowest dissociative ionisation here is e⁻ + CuCp2 → CuCp⁺ + Cp + 2 e⁻, at 9.39 eV. It's the lowest in the other methods too.", "In ωB97M-V the lowest dissociative attachment here is e⁻ + CuCp2 → CuCp + Cp⁻, at 0.10 eV. It's the lowest in the other methods too."]}, "structures": [{"species": "CuCp2", "spin": "doublet", "⟨S²⟩_in_ωB97M-V": 0.76, "in_ωB97X-D3(BJ)": {"parts": [{"part": "Cu", "count": 1, "Hirshfeld_charge_e": 0.52, "Hirshfeld_spin": 0.38}, {"part": "Cp", "count": 2, "distances_Å": {"Cu–C": [2.109, 2.208, 2.208, 2.482, 2.482]}, "Hirshfeld_charge_e": -0.26, "Hirshfeld_spin": 0.31}], "angles_degrees": {"Cp–Cu–Cp": [180]}, "zero_point_energy_eV": 4.534, "atoms_Å": "Cu 0.000 0.000 0.000; C 0.085 1.915 -1.095; C -1.173 1.455 -1.634; C -0.949 0.240 -2.280; C 0.453 -0.082 -2.159; C 1.102 1.000 -1.495; H 0.245 2.854 -0.564; H -2.134 1.955 -1.508; H -1.702 -0.391 -2.753; H 0.948 -0.951 -2.593; H 2.171 1.098 -1.309; C -0.082 -1.915 1.095; C -1.100 -1.001 1.494; C -0.453 0.081 2.159; C 0.950 -0.239 2.279; C 1.175 -1.453 1.634; H -0.241 -2.855 0.564; H -2.170 -1.101 1.308; H -0.949 0.950 2.592; H 1.702 0.395 2.750; H 2.137 -1.952 1.508"}}, {"species": "CuCp2⁺", "spin": "singlet", "spins_relaxed": ["singlet", "triplet"], "starts_relaxed": {"by the learned potential": 52, "by DFT": 5}, "in_ωB97X-D3(BJ)": {"parts": [{"part": "Cu", "count": 1, "Hirshfeld_charge_e": 0.52}, {"part": "Cp", "count": 2, "distances_Å": {"Cu–C": [2.129, 2.239, 2.745, 2.873, 3.117]}, "Hirshfeld_charge_e": 0.24}], "angles_degrees": {"Cp–Cu–Cp": [86]}, "zero_point_energy_eV": 4.649, "atoms_Å": "Cu 0.000 0.000 0.000; C -0.314 2.667 0.567; C -1.572 2.678 -0.269; C -1.358 2.072 -1.455; C 0.057 1.638 -1.525; C 0.686 1.984 -0.352; H 0.029 3.698 0.773; H -2.518 3.101 0.077; H -2.086 1.927 -2.255; H 0.549 1.254 -2.424; H 1.763 1.948 -0.167; C -0.271 -0.429 2.181; C -1.134 0.537 1.719; C -0.499 1.905 1.912; C 0.818 1.564 2.570; C 0.949 0.229 2.704; H -0.506 -1.492 2.296; H -2.176 0.381 1.430; H -1.133 2.505 2.591; H 1.554 2.317 2.861; H 1.797 -0.303 3.138"}}, {"species": "CuCp2⁻", "spin": "singlet", "starts_relaxed": {"by the learned potential": 24, "by DFT": 3}, "in_ωB97X-D3(BJ)": {"parts": [{"part": "Cu", "count": 1, "Hirshfeld_charge_e": 0.42}, {"part": "Cp", "count": 1, "distances_Å": {"Cu–C": [2.131, 2.173, 2.709, 2.763, 3.034]}, "Hirshfeld_charge_e": -0.71}, {"part": "Cp", "count": 1, "distances_Å": {"Cu–C": [2.146, 2.155, 2.731, 2.743, 3.036]}, "Hirshfeld_charge_e": -0.71}], "angles_degrees": {"Cp–Cu–Cp": [176]}, "zero_point_energy_eV": 4.455, "atoms_Å": "Cu 0.000 0.000 0.000; C -0.144 2.240 -1.611; C -0.722 1.402 -2.592; C 0.052 0.226 -2.699; C 1.134 0.323 -1.775; C 1.008 1.585 -1.093; H -0.522 3.213 -1.287; H -1.645 1.609 -3.143; H -0.142 -0.618 -3.366; H 1.992 -0.354 -1.717; H 1.743 2.019 -0.410; C -0.977 -1.520 1.157; C -1.178 -0.241 1.788; C -0.133 -0.064 2.739; C 0.698 -1.206 2.697; C 0.189 -2.103 1.731; H -1.678 -2.018 0.481; H -2.055 0.400 1.669; H 0.007 0.814 3.374; H 1.612 -1.350 3.281; H 0.618 -3.071 1.458"}}], "notes_on_the_results": {"doubts": ["The double hybrid lies 0.68 eV outside the other functionals' range for the adiabatic electron affinity. Either side may be wrong, as where one determinant describes a species badly.", "CuCp⁻ keeps 1 imaginary mode, of up to 67i cm⁻¹, which pushing the atoms that way didn't remove.", "In ωB97M-V, CuCp2⁺ at the neutral's structure is a mixture of spins (⟨S²⟩ is 0.53, against 0.00 for a pure singlet), and no energy is corrected for that."]}, "run_times": ["ωB97X-D3(BJ) relaxations of a neutral species, with its vibrations, and its single points in four functionals and with spin–orbit coupling, and its ions at that structure, its Hartree–Fock orbitals and its dipole in small fields, in PySCF (21 atoms): 1,882 s on 16 vCPUs (AMD EPYC).", "search over the ions' shapes, conformers and spins, with the learned potential OrbMol-v2, 3 runs (10 to 21 atoms): 26 to 177 s each on 4 vCPUs (AMD EPYC, Intel Xeon).", "ωB97X-D3(BJ) relaxations of a cation, with its vibrations, and its single points in four functionals and with spin–orbit coupling, in PySCF (21 atoms): 916 s on 16 vCPUs (AMD EPYC).", "ωB97X-D3(BJ) relaxations of an anion, with its vibrations, and its single points in four functionals and with spin–orbit coupling, in PySCF (21 atoms): 872 s on 16 vCPUs (AMD EPYC).", "ωB97X-D3(BJ) relaxations of a neutral species, with its vibrations, and its single points in four functionals and with spin–orbit coupling, and its ions at that structure, its Hartree–Fock orbitals and its dipole in small fields, in PySCF (11 atoms): 721 s on 8 vCPUs (AMD EPYC).", "ωB97X-D3(BJ) relaxations of a cation, with its vibrations, and its single points in four functionals and with spin–orbit coupling, in PySCF (11 atoms): 880 s on 8 vCPUs (AMD EPYC).", "ωB97X-D3(BJ) relaxations of an anion, with its vibrations, and its single points in four functionals and with spin–orbit coupling, in PySCF (11 atoms): 577 s on 8 vCPUs (AMD EPYC).", "ωB97X-D3(BJ) relaxations of a neutral species, with its vibrations, and its single points in four functionals and with spin–orbit coupling, and its ions at that structure, its Hartree–Fock orbitals and its dipole in small fields, in PySCF (10 atoms): 519 s on 4 vCPUs (AMD EPYC).", "ωB97X-D3(BJ) relaxations of a cation, with its vibrations, and its single points in four functionals and with spin–orbit coupling, in PySCF (10 atoms): 537 s on 4 vCPUs (AMD EPYC).", "ωB97X-D3(BJ) relaxations of an anion, with its vibrations, and its single points in four functionals and with spin–orbit coupling, in PySCF (10 atoms): 441 s on 4 vCPUs (AMD EPYC).", "a repeat of two charges' ωB97M-V single points, for the orbital between them, in PySCF (21 atoms): 325 s on 16 vCPUs (Intel Xeon)."]}